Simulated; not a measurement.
{"molecule": "SiF2(NH3)", "what": "The cross section and rate for the ionisation of amminedifluorosilicon by electrons, with its polarisability, in the gas", "formula": "H3F2NSi", "ligands": {"NH3": "ammine"}, "about": "Each species is calculated as one molecule in vacuum, in its lowest form found. Molecules are chosen to fill series, and some have never been made.", "series": ["The ions of MF2(NH3), in the gas", "The ions of SiFₙ(NH3), in the gas"], "method": {"structure": "The lowest form found of the neutral, a singlet, from starts that the learned potential OrbMol-v2 proposed. It was relaxed in ωB97X-D3(BJ), in PySCF.", "cross_section": "The binary-encounter-Bethe (BEB) model of Kim and Rudd (Phys. Rev. A 50, 3954), a formula with no fitted constant, on the binding and kinetic energies of Hartree–Fock orbitals from PySCF 2.15.1. Those are in def2-TZVP. The level with the largest share (95%) of the orbital that ωB97X-D3(BJ)'s ion lacks is moved to ωB97M-V's vertical ionisation energy, as is any that lies above that, and the others keep Hartree–Fock's energies, which are often too deep. The rates depend strongly on those levels, so they're rougher than the peak. It's the total over all the ions that a collision gives, but leaves out excitation followed by autoionisation. Orbitals of like energies are listed together. Atoms beyond Ne have that basis uncontracted, and SBKJC core potentials, after Huo and Kim (Chem. Phys. Lett. 319, 576). Ionisation from those cores is left out.", "on_G₀W₀'s_levels": "The same sum, on ωB97X-D3(BJ)'s orbitals in that basis, with their binding energies from PySCF's G₀W₀ (density-fitted, by analytic continuation), and with no level moved. Each estimates a band of the photoelectron spectrum, without spin–orbit coupling, though beyond about 20 eV a real band often breaks up into satellites. Levels that DFT puts deeper than 40 eV only keep DFT's energies, and are marked so. A level's make-up is Löwdin's, in the free atoms' orbitals.", "dipole_and_polarisability": "ωB97M-V without its VV10 term, in PySCF, with all electrons in x2c-TZVPPall and diffuse functions. The polarisability is the electronic part alone, from the dipole in small static fields."}, "checks_against_measurements": ["On 13 measured peak cross sections of main-group molecules (etchants, CO2 and halides of Si, Ga, Ge and Sn), BEB on Hartree–Fock's levels is off by a mean of 1.54 Å² (20.6%), and it misses the limits that were set beforehand (20% in values, 50% in their differences, and 85% of those with the right sign). Its mean signed error is -9.8%, and its largest is 3.71 Å². Its differences between related molecules are 38% off, and 10 of the 11 that are clearly not zero have the right sign. On those 13, BEB on G₀W₀'s levels is off by 22.7%, and misses the limits too. On 7 more (alcohols, oxides of nitrogen and C2H2), which are too few to judge, the two are off by 12.5% and 20.6%, or 16.1% and 19.5% with a rough value for SiMe4.", "The rates, and the cross sections away from the peak, aren't checked.", "On 240 measured photoelectron bands up to 20 eV, of 50 small closed-shell molecules with no metal (matched in order), G₀W₀ is off by a mean of 0.24 eV (1.6%) and at most 1.0 eV, which passes the limit of 3% that was set beforehand. On 58 measured first bands of closed shells, many with heavy atoms, G₀W₀ is off by a mean of 0.15 eV (1.3%) and at most 0.5 eV, which passes the limit of 3% that was set beforehand. Radicals' aren't checked.", "On 16 measured polarisabilities (of hydrides, halides, three metallocenes and OsO4), ωB97M-V is off by a mean of 0.31 Å³ (3.6%), which passes the limit of 6% that was set beforehand, as do its trends. It had no case like this one, so this counts as unchecked."], "vertical_ionisation_energy_eV": {"ωB97M-V": 8.84, "PBE0-D3(BJ)": 8.67, "r²SCAN-D4": 8.49, "B2GP-PLYP-D3(BJ)": 8.72, "CCSD(T)": 8.85}, "Hartree–Fock_orbitals_[binding_eV,kinetic_eV,electrons]": [[8.8, 23.9, 2, "moved to the ionisation energy"], [15.3, 58.7, 2], [16.2, 86.7, 2], [16.7, 82.7, 2], [17.5, 75.3, 2], [17.8, 66.7, 2], [18.2, 78.4, 2], [19.9, 38.7, 4], [20.5, 60.1, 2], [33.8, 49.6, 2], [42.1, 102.6, 4], [425.6, 601.8, 2], [714.3, 1013.4, 4]], "BEB_cross_section_Å²": {"10 eV": 0.248, "12 eV": 0.672, "15 eV": 1.2, "20 eV": 2.24, "30 eV": 4.55, "50 eV": 6.71, "70 eV": 7.41, "100 eV": 7.52, "200 eV": 6.38, "500 eV": 3.97, "1000 eV": 2.47}, "its_peak": {"eV": 88, "Å²": 7.55}, "BEB_rate_coefficient_for_Maxwellian_electrons_m³_per_s": {"kT = 2 eV": {"value": 3e-16, "with_the_methods'_highest_and_lowest_ionisation_energies": [3e-16, 3.8e-16]}, "kT = 3 eV": {"value": 1.8e-15, "with_the_methods'_highest_and_lowest_ionisation_energies": [1.8e-15, 2.2e-15]}, "kT = 5 eV": {"value": 9.8e-15, "with_the_methods'_highest_and_lowest_ionisation_energies": [9.8e-15, 1.1e-14]}, "kT = 10 eV": {"value": 4.8e-14, "with_the_methods'_highest_and_lowest_ionisation_energies": [4.8e-14, 5.1e-14]}}, "on_G₀W₀'s_levels": {"G₀W₀_levels_[binding_eV,kinetic_eV,electrons,make-up]": [[8.8, 29.7, 2, "46% Si 3s, 30% Si 3p"], [13.8, 69.7, 2, "57% F 2p, 35% N 2p"], [14.1, 87.9, 2, "98% F 2p"], [14.5, 83.8, 2, "98% F 2p"], [15.4, 74.3, 2, "90% F 2p"], [15.9, 60.1, 2, "59% F 2p, 27% N 2p"], [16.2, 80.1, 2, "92% F 2p"], [18.3, 54.2, 2, "51% F 2p, 20% N 2p"], [18.9, 38.7, 4, "63% N 2p, 29% H 1s"], [29.9, 50.6, 2, "61% N 2s, 33% H 1s"], [36.1, 102.7, 4, "88% F 2s"], [394.1, 601.3, 2, "100% N 1s", "DFT's"], [672.5, 1012.9, 4, "100% F 1s", "DFT's"]], "BEB_cross_section_Å²": {"10 eV": 0.226, "12 eV": 0.604, "15 eV": 1.16, "20 eV": 2.64, "30 eV": 5.23, "50 eV": 7.65, "70 eV": 8.41, "100 eV": 8.5, "200 eV": 7.18, "500 eV": 4.45, "1000 eV": 2.76}, "its_peak": {"eV": 88, "Å²": 8.54}, "BEB_rate_coefficient_for_Maxwellian_electrons_m³_per_s": {"kT = 2 eV": 2.9e-16, "kT = 3 eV": 1.9e-15, "kT = 5 eV": 1.1e-14, "kT = 10 eV": 5.4e-14}, "agreement": "Its first level, at 8.81 eV, is within 1% of ωB97M-V's vertical ionisation energy. Its peak is 13% above that on Hartree–Fock's levels, and its rate at kT = 3 eV is 1% above theirs."}, "in_ωB97M-V": {"dipole_moment_D": 5.15, "mean_polarisability_Å³": 6.85}, "atoms_in_ωB97X-D3(BJ)_Å": "Si 0.000 0.000 0.000; F -0.154 -1.212 1.102; F 0.287 1.251 1.030; N 2.061 -0.370 0.053; H 2.318 -0.363 1.038; H 2.294 -1.277 -0.339; H 2.594 0.346 -0.430", "run_times": ["ωB97X-D3(BJ) relaxations of a neutral species, with its vibrations, and its single points in four functionals and with spin–orbit coupling, and its ions at that structure, its Hartree–Fock orbitals and its dipole in small fields, in PySCF (7 atoms): 220 s on 4 vCPUs (AMD EPYC).", "ωB97X-D3(BJ) single points of a neutral and its cation, with the neutral's Hartree–Fock orbitals and G0W0 levels, in PySCF (7 atoms): 16 s on 4 vCPUs (AMD EPYC)."]}